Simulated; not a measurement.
{"formula": "AgTaO3", "space_group": "P4/mbm", "property": "electronic permittivity and Born charges", "method": {"name": "HSE06 perturbation theory, with the ions held, on the structure from r²SCAN", "program": "dft", "known_error": "In our tests of HSE06 on 19 crystals without moments, the electronic permittivity was typically 2% from the measured one, and at worst 35% too low."}, "notes": ["The indices and the reflectance, at normal incidence, hold well below the gap and above the vibrations, and the polarisability is by Clausius and Mossotti's relation. A single permittivity is a mean over directions, and the single index and the reflectance follow from the mean electronic permittivity. The principal indices are listed lowest first, and the birefringence is their spread.", "Tensors have x along a and y in the plane of a and b, and a Born tensor is that of the atom at its site's listed position, with a row for each direction of the field. An element's sites are numbered in the structure's order.", "The values leave out spin–orbit coupling.", "The remaining notes are on the crystal's structure and ground state.", "r²SCAN puts Cu's and Ag's filled d levels too high, so such a compound's gap is typically 0.8 to 1.5 eV too narrow, and can close."], "caution": "Some of these results are doubtful; see the notes after them.", "values": {"electronic_permittivity": 5.36, "refractive_index": 2.32, "principal_refractive_indices": [2.31, 2.31, 2.327], "birefringence": 0.016, "reflectance_below_the_gap": 0.157, "electronic_polarisability_Å3_per_formula_unit": 8.59, "electronic_permittivity_tensor": [[5.34, 0, 0], [0, 5.34, 0], [0, 0, 5.41]], "born_charges_e": [{"site": "Ag", "mean": 1.46, "tensor": [[1.43, 0.12, 0], [0.12, 1.43, 0], [0, 0, 1.52]]}, {"site": "Ta", "mean": 8.4, "tensor": [[8.34, -0.6, 0], [0.6, 8.34, 0], [0, 0, 8.52]]}, {"site": "O1", "mean": -3.34, "tensor": [[-1.81, 0.15, 0], [-0.15, -1.81, 0], [0, 0, -6.41]]}, {"site": "O2", "mean": -3.26, "tensor": [[-3.98, 2.14, 0], [2.14, -3.98, 0], [0, 0, -1.82]]}]}, "structure": {"cell": {"a": 5.537, "c": 3.964}, "sites": [["Ag", "2c", 0, 0.5, 0.5], ["Ta", "2a", 0, 0, 0], ["O", "2b", 0, 0, 0.5], ["O", "4g", 0.2044, 0.7044, 0]], "relaxed_in": "r²SCAN", "starting_structure": "a calculated one from the Open Quantum Materials Database"}, "ground_state": {"method": "r²SCAN", "program": "dft", "energy_above_hull_meV_per_atom": 2, "magnetic_order": "none"}, "notes_on_the_results": {"notes": ["The structure's stability wasn't tested in HSE06. In r²SCAN a vibration at Γ is imaginary, at 40i cm⁻¹."]}, "run_times": {"this_property": ["HSE06 single point (10 atoms, 48 k-points): 8 s on 16 vCPUs (AMD EPYC).", "HSE06 DFPT permittivity and Born charges with their ground state (10 atoms, 48 k-points, 288-point k-mesh for the field's response in a reduced basis, 3×3×3 k-mesh for the exact exchange in that response): 6.3 min on 16 vCPUs (AMD EPYC).", "Together these used 1.7 vCPU-hours."]}}